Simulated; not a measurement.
{"formula": "NaInSnF6", "space_group": "P4_2nm", "property": "Mössbauer parameters", "of": {"nucleus": "119Sn"}, "method": {"name": "r²SCAN", "program": "dft", "known_error": "In our tests its isomer shifts missed 27 measured ones by 0.12 mm/s on average, and its splittings were typically a quarter off, and too large for tin(II)."}, "notes": ["The parameters are for atoms at rest. Velocities are for the γ ray of 23.87 keV. The splitting has the sign of eQVzz, for the excited level's tabulated quadrupole moment Q of −132 mb (Stone, IAEA, INDC(NDS)-0833, 2021).", "The isomer shift is against CaSnO₃ or SnO₂, from the density at the nucleus by a straight line that is fitted to the measured shifts of 27 sites. How well it ranks similar crystals hasn't been tested.", "Spin–orbit coupling is left out, which can move the gradients at and beside In and Sn. In our tests it moved some heavy elements' by next to nothing, and Bi's in Bi₂Se₃ by over half.", "Where the asymmetry is near 1, the signs and Vzz's axis say little.", "The remaining notes are on the crystal's structure and ground state.", "The gap of a halide in r²SCAN is typically 25 to 35% too narrow, by our tests."], "values": {"sites": {"Sn": {"isomer_shift_mm_per_s": 4.3, "quadrupole_splitting_mm_per_s": -0.51, "Vzz_1e21_V_per_m2": 5.53, "asymmetry": 0.89, "Vzz_axis": "at right angles to c"}}}, "structure": {"cell": {"a": 5.143, "c": 10.865}, "sites": [["Na", "2a", 0, 0, 0], ["In", "2a", 0, 0, 0.3331], ["Sn", "2a", 0, 0, 0.6734], ["F", "4c", 0.1823, 0.1823, 0.1844], ["F", "4c", 0.1986, 0.1986, 0.4665], ["F", "4c", 0.2053, 0.2053, 0.8265]], "relaxed_in": "r²SCAN", "starting_structure": "a calculated one from the Alexandria database"}, "ground_state": {"method": "r²SCAN", "program": "dft", "energy_above_hull_meV_per_atom": 52, "magnetic_order": "none"}, "notes_on_the_results": {"notes": ["By Löwdin's projections, Sn's valence shell holds 1.83 s and 0.90 p electrons, of which the p orbital along the axis of Vzz holds 0.26 electrons, and the two across it 0.32 each on average. These counts move charge from anions to cations, so they compare only between sites with like neighbours, and to about 0.03 electron. In our tests an imbalance of under 0.2 electron followed the gradient poorly. In a few test crystals an s electron was worth about +3.6 mm/s of shift, and a p electron −0.4."]}, "run_times": {"this_property": ["r²SCAN single point with electric field gradients (18 atoms, 128 k-points): 26 s on 4 vCPUs (Intel Xeon).", "r²SCAN single point (18 atoms, 128 k-points): 36 s on 4 vCPUs (Intel Xeon).", "Together these used 4.1 vCPU-minutes."]}}